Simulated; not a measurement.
{"formula": "FrK2Ag3Bi2", "space_group": "R-3m", "property": "refractive index and optical absorption", "method": {"name": "r²SCAN+rVV10 by independent particles, moved to HSE06's gap, without excitons, local fields, phonons or spin–orbit coupling", "program": "dft", "known_error": "In our tests on 54 crystals with direct gaps over 1.2 eV, it missed the refractive index measured below the gap by 3% on average, while Abbe numbers were about a quarter too high, and absorption near the edge was often only half the measured."}, "notes": ["If p, d or f levels of Bi form a band edge, spin–orbit coupling mixes them, which can shrink the spread between polarisations.", "The onsets share the error of HSE06's gap. In our tests on 56 compounds of Tl, Pb or Bi, HSE06 without spin–orbit coupling missed the measured gap by 0.5 eV on average, and was usually too wide.", "Coordinates of k are in the reciprocal axes of the conventional cell.", "The remaining notes are on the crystal's structure and ground state.", "Nearly all the compounds of Fr from which the hull is built are copies of like elements' compounds, so a missing competing phase is likelier than usual.", "The gap in r²SCAN+rVV10 is typically 20 to 30% too narrow, by our tests.", "With spin–orbit coupling a gap in r²SCAN+rVV10 is usually too narrow, so it needn't be nearer the real one than the gap without."], "caution": "Some of these results are doubtful; see the notes after them.", "values": {"refractive_index_at_long_wavelengths": 3.07, "electronic_permittivity": 9.45, "refractive_index_at_589_nm": 4.4, "refractive_index_at_589_nm_by_polarisation": {"across c": 3.97, "along c": 5.16}, "birefringence_at_long_wavelengths": 0.185, "birefringence_at_589_nm": 1.191, "abbe_number": null, "onset_of_direct_absorption_at_1_per_μm_eV": 1.49, "onset_above_band_gap_eV": 0.12, "onset_of_direct_absorption_at_10_per_μm_eV": 1.98, "direct_absorption_at_589_nm_per_μm": 26, "efficiency_of_an_ideal_solar_cell_0.5_μm_thick_by_direct_absorption_percent": 28.6}, "structure": {"cell": {"a": 6.287, "c": 23.369}, "sites": [["Fr", "3a", 0, 0, 0], ["K", "6c", 0, 0, 0.4167], ["Ag", "9d", 0.5, 0, 0.5], ["Bi", "6c", 0, 0, 0.2572]], "relaxed_in": "r²SCAN+rVV10", "starting_structure": "a guess, made by putting other elements into another crystal's structure, with its cell estimated from like compounds, by learned potentials and a fit to DFT's volumes"}, "ground_state": {"method": "r²SCAN+rVV10", "program": "dft", "energy_above_hull_meV_per_atom": 0, "magnetic_order": "none"}, "notes_on_the_results": {"notes": ["Every transition is moved up by 0.27 eV, which makes the least direct gap 1.46 eV, as in HSE06. The band gap in HSE06 is 1.37 eV, and without phonons nothing is absorbed between the two.", "The transition across r²SCAN+rVV10's least direct gap, at the zone-boundary point k = (0, 0, 1.5), is allowed: its Kane energy 2|p|²/m is 3.90 eV, as a mean over polarisations (5.8 across c and 0.00 along c). That is summed over the 2 transitions within about 0.03 eV of the lowest.", "Some polarisation reaches 1 per μm at 1.47 eV, and at 1.83 eV all of them do, a spread of 0.36 eV. By axis, it is first reached at 1.47 eV across c and 1.83 eV along c.", "Up to 8 eV, the mean ε₂, smoothed by 0.1 eV, has peaks of 17 at 3.1 eV and 3.4 at 6.7 eV.", "Light of 589 nm lies above the direct gap, so the index there is the real part of a complex one, which we haven't tested and which can change fast with the wavelength. The mean index doesn't rise from 656 nm to 486, where it is 4.11 and 3.89, so it has no Abbe number.", "Sunlight (AM1.5G) offers 34.0 mA/cm² above the band gap of 1.37 eV, of which a film 500 nm thick on a mirror, with no reflection at its front, absorbs 29.0 by direct transitions. With only the radiative loss of a perfect absorber with that gap, a film's efficiency would be 28.6%.", "Spin–orbit coupling, which is left out, narrows the least direct gap by 0.42 eV, and may move the onsets by as much. A solar cell's efficiency could be far from this one."]}, "run_times": {"this_property": ["HSE06 single point with band energies (8 atoms, 108 k-points, bands at 5 k-points): 35 s on 32 vCPUs (AMD EPYC).", "r²SCAN+rVV10 single point with independent-particle optics, 2 runs (8 atoms, 108 k-points): 26 s (1 k-point for the optics, 14 empty bands) and 5.7 min (47 empty bands, k·p interpolation between the k-points) on 4 vCPUs (AMD EPYC).", "Together these used 43 vCPU-minutes."]}}